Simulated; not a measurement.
{"formula": "Pd", "space_group": "Fm-3m", "property": "dilute substitutional solute", "of": {"solute": "Ti"}, "method": {"name": "r²SCAN supercell, relaxed in a fixed cell and corrected for its strain", "program": "dft", "known_error": "In pure non-magnetic metals, plain r²SCAN missed 22 measured heats of solution by 0.13 eV on average and up to 0.5, 32 changes of volume by 0.6 Å³ and up to 3.8, with transition metals' the worst, and 18 bindings with a vacancy by 0.07 eV and up to 0.2, and all three heats at saturation were 0.3 to 0.7 eV too high; no magnet was checked in this functional."}, "notes": ["One atom of Ti took the place of one of Pd in a ferromagnetic supercell of 48 atoms that repeats every 9.6 Å, and the atoms were relaxed in the fixed cell.", "No site between the atoms was calculated. Each relaxation kept its starting symmetry, so a lower form with less would have been missed. Zero-point motion and the entropy of vibrations are left out."], "caution": "Some of these results are doubtful; see the notes after them.", "structure": {"cell": {"a": 3.912}, "sites": [["Pd", "4a", 0, 0, 0]], "relaxed_in": "r²SCAN", "starting_structure": "a measured one from the Crystallography Open Database"}, "values": {"replaces": "Pd", "heat_of_solution_from_its_element_eV": -3.12, "heat_of_solution_at_saturation_eV": 0.09, "change_of_volume_Å3_per_solute_atom": -1.3, "solute_moment_μB": -0.2}, "ground_state": {"method": "r²SCAN", "program": "dft", "energy_above_hull_meV_per_atom": 0, "magnetic_order": "ferromagnetic"}, "notes_on_the_results": {"notes": ["Its heat of solution is −3.12 eV, counted from ω-Ti (space group P6/mmm, lower in r²SCAN than its usual form), so dissolving it gives off heat. At saturation the heat is 0.09 eV, with a chemical potential, counted from the element at 0 K, of −3.21 eV for Ti, in equilibrium with solid TiPd₈ (structure by analogy). The higher that is, the less dissolves.", "Relaxing moves the nearest atoms: 12 Pd by 0.04 Å inwards on average. By the cell's stress and the host's bulk modulus, each atom of Ti would shrink the crystal by 1.3 Å³, or 9% of a mean atom's volume. The Ti has a moment of 0.19 μB, against the host's. It changes the crystal's net moment by −4.48 μB.", "The real host may have no moments, and any that they induce on the solute would then be false too.", "The remaining notes are on the crystal's structure and ground state.", "Learned potentials relaxed some other structures of this formula and put them higher, and DFT didn't calculate them, so one may still be lower.", "DFT often gives a metal weak moments that the real one lacks, so this one's may not be real."]}, "run_times": {"this_property": ["Choice of a supercell: 4 s on 16 vCPUs (AMD EPYC).", "r²SCAN single point, 3 runs (1 atom, 10,368 k-points, spin-polarised): 42 to 52 s each on 4 vCPUs (AMD EPYC), summing to 2.3 min.", "r²SCAN single point, 3 runs (48 atoms, spin-polarised): from 56 s (3×3×3 k-mesh) to 5.2 min (6×6×6 k-mesh) on 16 vCPUs (AMD EPYC), summing to 7.2 min.", "r²SCAN relaxation in a fixed cell, 2 runs (48 atoms, 3×3×3 k-mesh, spin-polarised): 78 s (4 steps) and 86 s (3 steps) on 16 vCPUs (AMD EPYC).", "Together these used 2.8 vCPU-hours.", "Its runs, timed or not, include those on the perfect crystal, but not any shared ones behind its elements' energies and its competing phases."]}}